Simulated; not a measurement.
{"formula": "Ni5Ir", "space_group": "P-62m", "property": "magnetic ground state among collinear orders", "method": {"name": "r²SCAN", "program": "dft", "known_error": "On metals of V to Ni other than oxides and halides in our tests, it told rightly whether a magnet has a net moment or is an antiferromagnet in 82 of 96, made strong magnets' net moments 14% too large on average, and gave moments to 13 of 22 that have no magnetic order. Its competing phases and elements may have used one too. Put on one zero, their energies agreed within 0.13 meV per atom in nine of ten, but about one magnetic run in fifty ended in another state."}, "notes": ["The moments are spins alone, and a site's is that within a sphere whose radius is about 0.4 of its atom's shortest bond.", "A label such as Ni1 counts that element's sites, in the structure's order.", "The values with spin–orbit coupling rest on a further run, with no atom moved and the spins started along c. All the others leave it out.", "Moments that are too large can reverse the polarisation's sign, as they do in iron.", "In our tests r²SCAN made most magnetic metals' net moments too large, a few by over half. A weak moment can be several times too large, and even a large one may not be real.", "The magnetic orders were compared without spin–orbit coupling, which is strong on Ir, and can change which is lowest."], "caution": "Some of these results are doubtful; see the notes after them.", "values": {"magnetic_order": "ferromagnetic", "kind_of_order_is_decided_in_this_method": true, "net_moment_μB_per_formula_unit": 4.63, "magnetisation_T": 0.8, "site_moments_μB": {"Ni1": 0.74, "Ni2": 0.88, "Ir": 0.83}, "spin_polarisation_at_fermi_level_percent": -74, "with_spin_orbit": {"sizes_of_spin_moments_μB": {"Ni": {"from": 0.71, "to": 0.86}, "Ir": 0.79}, "net_spin_moment_μB_per_formula_unit": 4.49}, "without_it_on_the_same_k_points": {"sizes_of_spin_moments_μB": {"Ni": {"from": 0.72, "to": 0.87}, "Ir": 0.82}, "net_spin_moment_μB_per_formula_unit": 4.58}, "list_of_orders": [{"order": "parallel spins", "energy_meV_per_magnetic_atom": 0}, {"order": "spins opposed in 1/3 of the Ni2–Ni2 pairs at 2.49 Å, 1/6 of the Ni1–Ni2 pairs at 2.51 Å, 1/6 of the Ir–Ni1 pairs at 2.52 Å and none of the Ni2–Ni2 pairs at 4.11 Å", "energy_meV_per_magnetic_atom": 39}, {"order": "spins opposed in none of the Ni2–Ni2 pairs at 2.49 Å and all at 4.11 Å (0.8 μB on only 3/5 of the Ni and no moment on Ir)", "energy_meV_per_magnetic_atom": 53}]}, "structure": {"cell": {"a": 4.356, "c": 4.116}, "sites": [["Ni", "2c", "1/3", "2/3", 0], ["Ni", "3g", 0.3398, 0, 0.5], ["Ir", "1a", 0, 0, 0]], "relaxed_in": "r²SCAN", "starting_structure": "a calculated one from the Alexandria database"}, "ground_state": {"method": "r²SCAN", "program": "dft", "energy_above_hull_meV_per_atom": 27}, "notes_on_the_results": {"notes": ["By their coarse meshes of k-points, the list's energies can be several meV off.", "The polarisation is averaged over about 0.1 eV, and is negative since it favours the minority spin.", "Another structure of this formula, one from Alexandria in space group C2/m, lies 13 meV per atom below the crystal.", "This is the lowest state found from 12 collinear starts. The list's distances and energies, per Ni or Ir atom, are from rougher runs with fewer k-points, on the structure relaxed from parallel spins. With the two compared states relaxed and with the full k-points, the best other state of short period (spins opposed in none of the Ni2–Ni2 pairs at 2.49 Å, half of Ni1–Ni2 at 2.51 Å, none of Ir–Ni1 at 2.52 Å and all of Ni2–Ni2 at 4.11 Å) lies 48 meV per Ni or Ir atom higher. An order that turns over less often, as with two layers up and two down, lies closer to parallel spins, at +39 meV per Ni or Ir atom in the rougher runs, but isn't counted as the best other state. The list leaves out further states, from +69 up."]}}